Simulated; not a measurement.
{"fragment": "W(CH3)3(CH)", "formula": "WC4H10", "face": "W(110)", "about": "Part of a network of reactions for the thermal atomic layer deposition of W on itself. The slab was cut from the crystal at rev-vdW-DF2's lattice (a = 3.172 Å), and is 6.7 Å thick, with its lowest 50% of atoms held. In rev-vdW-DF2's tests of this slab with Cl, CO and an adatom, a finer k-mesh than the energies' moved an energy of adsorption by up to 0.04 eV (2.1%), a wider cell (where the site was the same) by 0.010 eV (0.5%), and more held layers by 0.02 eV (0.8%), where the percentages are of those energies' mean size.", "method": "Plane-wave PAW DFT. rev-vdW-DF2 made the structures and vibrations, from starts that learned potentials proposed, and r²SCAN+rVV10, optB88-vdW and RPBE are single points on those structures. optB88-vdW is close kin to rev-vdW-DF2, so their agreement shows little, and RPBE has no dispersion, so it binds large fragments too weakly. A star marks what is adsorbed. Each fragment is alone in its cell on a clean face, where a film that grows is crowded and rough. Energies are electronic, with no zero-point energy unless they say so. The slab is W64, with its lowest 32 atoms held, in a cell of 1.14 nm² by 25 Å, with a dipole correction. Its k-mesh is 3×3 for structures and 3×3 for energies, which are extrapolated from a Gaussian smearing of 0.2 eV. Each energy had a search for lower electronic states. rev-vdW-DF2's also tested for a magnet, and the other methods have spin only where it found one. Free molecules and solids were relaxed in rev-vdW-DF2 too, in cells and meshes of their own, and each method has one cutoff for them and the slab. Atoms count as bonded within 1.22 times the sum of their covalent radii plus 0.1 Å, and hollows of different stacking aren't told apart. Wavenumbers are with the slab held still, so by the reduced mass the stretch of a bond to one of its atoms is too low, by up to about half where that atom is much the lighter.", "search": "The learned potential PET-MAD relaxed 112 starts, which were made by docking it at random sites. It then tried 96 changes to the lowest. Another learned potential relaxed 144 more starts. DFT relaxed 5 of the proposed structures.", "known_errors": ["Against 9 binding energies of H, O and small molecules on Ru, Rh and Ir, derived from measurements, the mean absolute error was 0.33 eV (29% of the mean size) in rev-vdW-DF2, 0.49 (43%) in r²SCAN+rVV10, 0.33 (29%) in optB88-vdW and 0.29 (25%) in RPBE. In rev-vdW-DF2, all of them were too strong. RPBE's error is mostly that of NH₃ and two alkanes, which it binds too weakly or not at all. In rev-vdW-DF2, 7 differences between them of over 0.2 eV (0.61 on average) were 25% off, and 100% had the right sign. So rev-vdW-DF2 missed our pass mark (0.2 eV and 25%, with differences under 50% off and 85% right in sign). Trends between faces are barely tested. No measured case had a halogen, a precursor or a large ligand, or was on Mo or a compound.", "In all 26 whole reactions that were checked against tabulated enthalpies (of metal halides, carbonyls and RuO₄), all four methods put the way from the gaseous precursor to the film too far uphill, by a mean 1.6 to 1.9 eV a molecule (47% to 57% of the mean size). Their spread doesn't show this error, and how it's shared among the steps is unknown.", "A random 75 early fragments were searched again, about three times as hard and from another seed. In rev-vdW-DF2 that found a state over 0.1 eV lower (3% of a mean formation energy) in 6 of them, by at most 0.8 eV. The larger ones among them had had about 50 to 65 starts on PET-MAD, where later ones have 112."], "first_starts_that_became_something_else_on_PET-MAD": {"W(CH3)2(CH)* + CH3*": 29, "W(CH3)3* + CH*": 2, "W(CH3)(CH)* + 2 CH3*": 2, "W(CH3)2(CH)* + CH2* + H*": 1, "others": 3}, "formation_energy_eV": {"reaction": "W(solid) + 4 CH4(g) → W(CH3)3(CH)* + 3 H2(g)", "rev-vdW-DF2": 1.73, "r²SCAN+rVV10": 1.51, "optB88-vdW": 1.79, "RPBE": 3.25, "range": "1.74 eV, 84% of their mean size (0.28 eV without RPBE)", "signs": "agree"}, "in_rev-vdW-DF2": {"bonded": "W to 4 W; C to 1 W (×2); H to 1 W (×2); C to 3 W", "bonds_to_the_slab_Å": {"W1–W(s)": [2.63, 2.77, 2.98, 3.06], "C6–W(s)": [2.43], "H9–W(s)": [2.01], "C10–W(s)": [2.51], "H11–W(s)": [2.12], "C14–W(s)": [2.19, 2.2, 2.26]}, "own_bonds_Å": {"W1–C2": 2.17, "W1–C6": 2.17, "C6–H9": 1.17, "W1–C10": 2.11, "C10–H11": 1.16, "W1–C14": 2.1}, "bader_charge_e": -1.12, "bader_charges_e": {"W1": 1.34, "C2": -0.39, "C6": -0.49, "C10": -0.51, "C14": -1.16}, "work_function_eV": {"clean": 5.02, "with_it": 4.42}, "d_band_centre_of_the_bonded_atoms_when_clean_eV": 0.0, "largest_move_of_a_slab_atom_Å": 0.19, "wavenumbers_cm-1": "34 83 98 130 137 162 175 207 250 314 373 379 415 433 471 487 508 526 528 583 610 625 630 640 703 736 1142 1212 1226 1247 1292 1346 1378 1383 1448 2196 2198 2702 2877 2892 2899 2964 2972 2991 3006", "poses_and_their_eV_above_it_on_the_structures_mesh": [["W to 4 W; C to 1 W (×2); H to 1 W (×2); C to 3 W", 0.0], ["W to 4 W; C to 1 W; H to 1 W (×2); C to 2 W; C to 3 W", 0.02], ["W to 4 W; C to 2 W; H to 1 W; C to 3 W", 0.36], ["W to 3 W; C to 1 W (×2); H to 1 W; C to 4 W", 0.53]], "structure_Å": "W1 0.00 0.00 2.16; C2 0.31 0.78 4.16; H3 1.14 1.52 4.12; H4 0.57 0.03 4.93; H5 -0.59 1.32 4.48; C6 1.78 -1.16 2.59; H7 1.30 -1.85 3.32; H8 2.55 -0.57 3.11; H9 2.43 -1.92 1.99; C10 -1.69 -1.21 2.50; H11 -2.26 -1.94 1.79; H12 -1.31 -1.89 3.29; H13 -2.50 -0.58 2.91; C14 -0.48 1.93 1.48; H15 -0.39 2.80 2.19; W(s) -1.05 -1.53 0.10; W(s) -1.94 1.12 0.07; W(s) 1.69 -1.46 0.18; W(s) 0.90 1.12 -0.04; W(s) -0.13 3.67 0.06"}, "run_times": ["a search for a fragment's poses with the learned potential PET-MAD (79 atoms): 1,178 s on 16 vCPUs (Intel Xeon).", "relaxations with a learned potential, and not DFT (79 atoms): 33 s on one shared H100.", "rev-vdW-DF2 relaxation of a slab, 6 runs (64 to 79 atoms): 78 to 1,114 s each on 16 vCPUs (AMD EPYC, Intel Xeon).", "rev-vdW-DF2 single point on a slab, with a search for lower electronic states, 4 runs (64 to 79 atoms): 122 to 1,021 s each on 16 vCPUs (AMD EPYC, Intel Xeon).", "r²SCAN+rVV10 single point on a slab, with a search for lower electronic states, 2 runs (64 to 79 atoms): 151 to 251 s each on 16 vCPUs (AMD EPYC).", "optB88-vdW single point on a slab, with a search for lower electronic states, 2 runs (64 to 79 atoms): 45 to 145 s each on 16 vCPUs (AMD EPYC, Intel Xeon).", "RPBE single point on a slab, with a search for lower electronic states, 2 runs (64 to 79 atoms): 29 to 89 s each on 16 vCPUs (AMD EPYC, Intel Xeon).", "rev-vdW-DF2 force constants of an adsorbate by finite differences in the DFT code, 3 runs (79 atoms): 1,028 to 1,241 s each on 16 vCPUs (AMD EPYC)."]}